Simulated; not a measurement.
{"step": "C• + H₂O → C–OH + H", "site": "a dangling bond on C, backed by three Si", "place": "0.8 Å into the 4H-SiC from interface 2, the C face, (000-1), of 4H-SiC under SiO₂", "stack": "SiO₂ on the polar faces of 4H-SiC", "series": ["a molecule that passivates one dangling bond and frees an H atom (at H184, a dangling bond on C, backed by three Si) in a stack of SiO₂ on the polar faces of 4H-SiC, by the molecule", "the step X• + H₂O → X–OH + H (X is the site's own atom), at the dangling bonds in a stack of SiO₂ on the polar faces of 4H-SiC"], "model": "The clean cell has 282 atoms and is 11.1 × 11.1 Å in the plane. It repeats 15 Å of 4H-SiC and 11 Å of amorphous SiO₂, with no vacuum. In the plane the 4H-SiC has r²SCAN's lattice constant (a = 3.078 Å). The film is one small, fully bonded network of about 2.2 g/cm³, which stands in for the glass. Interface 1 has 11 Si–O bonds to the film, with one C adatom on three Si. Interface 2 has eight C–Si and three C–O bonds to the film. The cell is one of 48 networks that were annealed by switching bonds under a model of springs, with eight H atoms on chosen sorts of site. The learned potential PET-MAD relaxed the lowest, and r²SCAN chose among eight for a low energy, a clean gap, a small field in the channel and a usual density. The cell was aged until 47 anneals and pushes with PET-MAD proposed nothing that r²SCAN put 0.01 eV lower. r²SCAN then relaxed its atoms and its period. A real interface has many local structures, and this is only one.", "method": "Plane-wave PAW DFT in our DFT code, with waves that fade out about a cutoff of 510 eV and end at 561, the one k-point (¼, ¼, ¼) and 0.01 eV of Gaussian smearing. A model of springs sketched routes for this step, with its possible partners and the sides from which they meet. PET-MAD and another learned potential followed those, and proposed 4 routes. The meta-GGA r²SCAN took a single point at each one's top, and relaxed the ends of the lowest 3, with all atoms free in a fixed lattice. It ran a climbing-image nudged elastic band of five inner images on 1 of them. The screened hybrid HSE06 then relaxed that route's ends and band again. The values in the double range-separated hybrid HISS and the long-range corrected hybrid LC-ωPBE are single points on HSE06's structures. The values in r²SCAN+rVV10 and the GGA RPBE are single points on r²SCAN's structures. The periodic images of each stage's fitted dipole are removed by this study's own model of layered dielectrics. Every functional's start, top and end were solved with a search for lower electronic states. This is one step at one site of one model, and another mechanism can be lower. The energies have no vibrations, tunnelling or temperature.", "known_errors": "Against 10 measured activation energies of H₂'s reaction with dangling bonds and of the H's loss, with zero-point terms, HSE06 was 0.35 eV off on average (16% of their size). That missed our marks, but beat predicting no change between like cases. The others' mean misses were: HISS 0.36 eV (17%), r²SCAN 0.39 eV (18%). At the Si and Ge of a channel, its barriers counted from H₂ in the gas were on average 0.33 eV too low (21%), and its energies to free an H atom 0.48 eV too high (18%). Some of the measured barriers count from H₂ dissolved in the oxide, which could move that first error by 0.1 eV (6%) either way. Those are all in Si, SiGe, SiC or SiO₂, and no other material's, passivant's or step's energy was checked. In 162 cases drawn at random, a wider search from another seed found a top over 0.1 eV lower in r²SCAN for 11, by up to 1.05 eV (65% of its barrier). In 124 cases, VASP's r²SCAN barrier on the same structures differed by 0.01 eV on average (0.9%). A site alone was relaxed once from the clean stack's structure, with no search for lower forms. ", "notes": ["In HSE06 and r²SCAN the H that is given off ends bonded to Si201, and not as a free atom.", "In HSE06 and r²SCAN the program warned that an end may lie above its minimum, which would make the barrier from it too low.", "In HSE06 the path dips at least 0.16 eV under its start on that side of the top, so the barrier from that dip is higher.", "In r²SCAN the path dips at least 0.17 eV under its start on that side of the top, so the barrier from that dip is higher.", "The two paths differ in whether Si201–O258 changes, so some of the functionals' spread may come from that."], "conventions": "The reaction energy is the end's less the start's. Each is this route's own local minimum, with the reactants or the products side by side, and their lowest form can lie well under it. Atoms keep their numbers in the clean stack, but for added ones and the site's own H, which follow those, and z runs across the layers. Each near atom is given in one periodic image, so a bond may cross the cell's edge. An IAO charge is an atom's charge in our DFT code's intrinsic atomic orbitals.", "bonds_in_HSE06": {"broken": ["Si201–O258", "O283–H285"], "formed": ["C9–O283", "Si201–H285"]}, "barrier_eV": {"HSE06": 2.97, "HISS": 3.31, "LC-ωPBE": 3.31, "r²SCAN": 2.94, "r²SCAN+rVV10": 2.88, "RPBE": 3.01}, "reverse_barrier_eV": {"HSE06": 0.86, "HISS": 1.06, "LC-ωPBE": 1.14, "r²SCAN": 0.81, "r²SCAN+rVV10": 0.78, "RPBE": 0.82}, "reaction_energy_eV": {"HSE06": 2.1, "HISS": 2.24, "LC-ωPBE": 2.18, "r²SCAN": 2.13, "r²SCAN+rVV10": 2.1, "RPBE": 2.19}, "eV over the neutral dangling bond alone and H₂O in the gas": {"start": {"HSE06": -0.09, "HISS": -0.14, "LC-ωPBE": -0.07, "r²SCAN": -0.29, "r²SCAN+rVV10": -0.51, "RPBE": 0.24}, "top": {"HSE06": 2.88, "HISS": 3.17, "LC-ωPBE": 3.24, "r²SCAN": 2.65, "r²SCAN+rVV10": 2.38, "RPBE": 3.26}, "end": {"HSE06": 2.01, "HISS": 2.1, "LC-ωPBE": 2.11, "r²SCAN": 1.84, "r²SCAN+rVV10": 1.59, "RPBE": 2.44}}, "agreement_of_the_functionals": {"spread_of_the_barrier": "0.43 eV, or 14% of HSE06's barrier", "all_give_the_reaction_energy_one_sign": true}, "paths": {"HSE06": {"distance_along_it_angstrom": [0.0, 0.42, 2.02, 3.05, 4.69, 5.93, 7.42], "uncorrected_energy_eV": [0.0, 0.01, -0.13, -0.16, 0.36, 2.97, 2.1], "lengths_angstrom": {"C9–O283": [4.48, 4.29, 3.69, 3.25, 2.58, 1.64, 1.44], "Si201–O258": [1.69, 1.7, 1.75, 1.8, 1.77, 1.83, 2.26], "Si201–H285": [3.61, 3.48, 2.59, 2.5, 2.53, 2.01, 1.45], "O283–H285": [0.96, 0.96, 0.97, 0.99, 0.96, 1.05, 2.26]}}, "r²SCAN": {"distance_along_it_angstrom": [0.0, 0.92, 2.15, 2.76, 4.47, 5.46, 6.64], "uncorrected_energy_eV": [0.0, 0.02, -0.17, -0.17, 0.32, 2.94, 2.13], "lengths_angstrom": {"C9–O283": [4.45, 4.08, 3.55, 3.29, 2.55, 1.68, 1.46], "Si201–H285": [3.54, 3.13, 2.55, 2.51, 2.52, 2.06, 1.46], "O283–H285": [0.96, 0.97, 0.98, 0.99, 0.97, 1.38, 2.27]}}}, "hydrogen's_vibrations_in_r²SCAN": {"moving_atoms_with_all_others_held": ["H285"], "harmonic_modes_per_cm": {"start": [352, 1138, 3686], "top": ["868i", 546, 763], "end": [983, 1034, 2272]}, "zero_point_energy_to_add_eV": {"barrier": {"H": -0.24, "D": -0.17}, "reverse_barrier": {"H": -0.185, "D": -0.131}, "reaction_energy": {"H": -0.055, "D": -0.039}}}, "rates": {"about": "Estimates as (kT/h) exp(−barrier/kT), with any zero-point term above, and with no entropy or tunnelling. They are for atoms that already lie as at that end, so the supply of a reactant isn't in them. A barrier under 0.15 eV has none, nor has a path with no top between its ends, or an end that is held or that lies over a dip. The isotope ratio is from the harmonic partition functions of the modes above. An error of 0.1 eV is a factor of 18 at 125 °C, and of 6 at 400 °C.", "reverse at 125 °C": {"log10_per_second": {"HSE06": 4.4, "HISS": 1.8, "LC-ωPBE": 0.8, "r²SCAN": 5.0, "r²SCAN+rVV10": 5.4, "RPBE": 4.9}, "spread_in_decades": 4.6, "rate_over_that_with_D_for_every_moving_H": 4.3}, "reverse at 400 °C": {"log10_per_second": {"HSE06": 8.1, "HISS": 6.6, "LC-ωPBE": 6.0, "r²SCAN": 8.5, "r²SCAN+rVV10": 8.7, "RPBE": 8.4}, "spread_in_decades": 2.7, "rate_over_that_with_D_for_every_moving_H": 2.3}}, "electrons_in_HSE06": {"gap of 4H-SiC, eV": 3.13, "start": {"iao_charges": {"O283": -0.8, "H284": 0.39, "H285": 0.39, "C9": -0.82}, "hirshfeld_spins": {"C9": 0.6}, "localised orbitals over the valence edge of 4H-SiC": [{"eV": -1.38, "spin": "up", "filling": 1.0, "largest_shares": {"O283": 0.28}}, {"eV": -1.38, "spin": "down", "filling": 1.0, "largest_shares": {"O283": 0.29}}, {"eV": 2.34, "spin": "down", "filling": 0.0, "largest_shares": {"C9": 0.56}}]}, "top": {"iao_charges": {"O283": -0.53, "H284": 0.39, "H285": 0.28, "C9": -0.67}, "hirshfeld_spins": {"Si201": 0.22, "C9": 0.13, "H285": 0.12, "O283": 0.11}, "localised orbitals over the valence edge of 4H-SiC": [{"eV": 2.63, "spin": "up", "filling": 1.0, "largest_shares": {"H285": 0.22, "C9": 0.14, "Si201": 0.14, "O283": 0.09}}]}, "end": {"iao_charges": {"O283": -0.56, "H284": 0.39, "H285": -0.16, "C9": -0.6}, "hirshfeld_spins": {"O258": 0.43, "C6": 0.21, "Si24": 0.1}, "localised orbitals over the valence edge of 4H-SiC": [{"eV": 1.87, "spin": "down", "filling": 0.0, "largest_shares": {"O258": 0.36, "C6": 0.21, "Si24": 0.1}}]}}, "ends_in_HSE06": {"start": [{"atom": "O283", "bonds_angstrom": {"H285": 0.959, "H284": 0.959}, "bond_angles_degrees": [105.9]}, {"atom": "H284", "bonds_angstrom": {"O283": 0.959}}, {"atom": "H285", "bonds_angstrom": {"O283": 0.959}}, {"atom": "C9", "bonds_angstrom": {"Si23": 1.837, "Si22": 1.837, "Si25": 1.84}, "bond_angles_degrees": [112.6, 115.5, 117.3]}], "end": [{"atom": "O283", "bonds_angstrom": {"H284": 0.975, "C9": 1.443}, "bond_angles_degrees": [111.8]}, {"atom": "H284", "bonds_angstrom": {"O283": 0.975}}, {"atom": "H285", "bonds_angstrom": {"Si201": 1.454}}, {"atom": "C9", "bonds_angstrom": {"O283": 1.443, "Si25": 1.867, "Si22": 1.87, "Si23": 1.888}, "bond_angles_degrees": [98.1, 102.1, 110.0, 110.5, 113.3, 121.8]}]}, "near_atoms_in_HSE06_angstrom": {"start": {"H285": [-1.03, 0.36, -1.62], "O283": [-0.25, 0.1, -2.11], "H284": [0.01, 0.87, -2.62], "Si201": [1.88, -0.4, 0.39], "O258": [0.52, -1.37, 0.7], "C9": [-0.67, 0.97, 2.27], "O242": [2.0, 0.94, -0.53], "O263": [-1.68, -2.03, -0.81], "O255": [-2.71, 0.15, -0.41], "C6": [0.27, -1.87, 2.07], "Si22": [-1.1, -0.76, 2.7], "C13": [2.32, 0.13, 2.12], "O249": [-1.8, 2.45, -0.32], "Si213": [-2.8, -1.35, 0.11], "Si25": [1.06, 1.4, 2.72], "O246": [2.83, -1.52, -0.32], "O240": [0.49, -2.71, -2.46], "Si195": [-3.19, 1.62, -0.03], "Si23": [-1.97, 2.22, 2.63], "C14": [1.5, 3.15, 2.14], "O223": [2.68, -1.11, -2.93], "Si196": [-1.56, 3.97, 0.18], "C7": [-3.64, 1.71, 1.85], "C37": [-1.1, -0.78, 4.59], "O276": [0.34, 1.68, -4.54], "C40": [1.05, 1.44, 4.6], "C38": [-1.97, 2.19, 4.54], "Si188": [-1.01, 1.48, -5.44]}, "top, those over 0.1 Å from the start": {"H285": [0.0, 0.0, 0.0], "O283": [-0.31, 0.84, 0.56], "H284": [-0.86, 1.49, 0.0], "Si201": [1.94, -0.44, 0.27], "O258": [0.75, -1.75, 0.74], "C9": [-0.65, 0.93, 2.16], "O242": [2.29, 0.92, -0.64], "O263": [-1.62, -1.93, -0.77], "O255": [-2.86, 0.16, -0.44], "C6": [0.28, -1.98, 2.1], "O246": [2.96, -1.54, -0.38], "O240": [0.46, -2.58, -2.45], "Si195": [-3.3, 1.63, -0.05]}, "end, those over 0.1 Å from the start": {"H285": [0.73, -0.55, -0.85], "O283": [-0.3, 0.67, 0.75], "H284": [-0.72, 1.32, 0.15], "Si201": [1.84, -0.28, 0.05], "O258": [0.71, -2.02, 0.95], "C9": [-0.64, 0.93, 2.13], "O242": [2.39, 1.08, -0.71], "O263": [-1.58, -1.95, -0.74], "O255": [-2.86, 0.15, -0.45], "C6": [0.16, -2.08, 2.16], "C13": [2.24, 0.12, 1.98], "O240": [0.46, -2.61, -2.47]}}, "run_times": ["r²SCAN relaxation in our DFT code (282 atoms): 48 s on 16 vCPUs (AMD EPYC).", "r²SCAN single point with a search for lower states in our DFT code, 5 runs (281 to 284 atoms): 100 to 394 s each on 16 vCPUs (AMD EPYC, Intel Xeon 6975P-C, Intel Xeon Platinum 8488C).", "sketches of the reaction's routes from a model of springs, 2 runs: 3 s each on 2 vCPUs (AMD EPYC, Intel Xeon).", "searches for saddles and their ends with a learned potential, and not DFT, 2 runs (284 atoms): 86 to 95 s each on one shared H100.", "r²SCAN single point in our DFT code, 7 runs (284 atoms): 56 to 166 s each on 16 vCPUs (AMD EPYC, Intel Xeon).", "r²SCAN relaxation of a reaction's end in our DFT code, 15 runs (281 to 284 atoms): 94 to 657 s each on 16 vCPUs (AMD EPYC, Intel Xeon).", "search of the reaction's routes with the learned potential PET-MAD, 2 runs (284 atoms): 1,007 to 1,017 s each on 16 vCPUs (Intel Xeon).", "r²SCAN elastic band in our DFT code, 2 runs (284 atoms): 2,505 to 5,691 s each on 16 vCPUs (AMD EPYC).", "HSE06 relaxation in our DFT code (282 atoms): 221 s on 16 vCPUs (AMD EPYC).", "HSE06 single point with a search for lower states in our DFT code, 2 runs (281 to 282 atoms): 29 s each on one H200.", "HSE06 relaxation of a reaction's end in our DFT code, 2 runs (284 atoms): 26 to 28 s each on one H100.", "HSE06 elastic band in our DFT code (284 atoms): 372 s on one H100.", "HSE06 single point with a search for lower states in our DFT code (284 atoms): 1,073 s on 32 vCPUs (AMD EPYC 9755).", "HSE06 single point with a search for lower states in our DFT code, 2 runs (284 atoms): 39 to 40 s each on one H100.", "HSE06 relaxation of a reaction's end in our DFT code (281 atoms): 26 s on one H200.", "HISS single point with a search for lower states in our DFT code, 3 runs (284 atoms): 664 to 1,608 s each on 32 vCPUs (AMD EPYC, AMD EPYC 9755).", "HISS single point with a search for lower states in our DFT code, 2 runs (281 to 282 atoms): 53 to 66 s each on one H200.", "RPBE single point with a search for lower states in our DFT code, 5 runs (281 to 284 atoms): 81 to 186 s each on 16 vCPUs (AMD EPYC, AMD EPYC 9R45, Intel Xeon 6975P-C).", "r²SCAN+rVV10 single point with a search for lower states in our DFT code, 4 runs (281 to 284 atoms): 80 to 315 s each on 16 vCPUs (AMD EPYC, Intel Xeon 6975P-C).", "r²SCAN+rVV10 single point with a search for lower states in our DFT code (284 atoms): 13 s on one H100.", "LC-ωPBE single point with a search for lower states in our DFT code, 2 runs (284 atoms): 75 to 86 s each on one H100.", "LC-ωPBE single point with a search for lower states in our DFT code, 2 runs (281 to 282 atoms): 68 to 69 s each on one H200.", "LC-ωPBE single point with a search for lower states in our DFT code (284 atoms): 5,703 s on 32 vCPUs (AMD EPYC 9755).", "r²SCAN displacements of hydrogen in our DFT code, 3 runs (284 atoms): 378 to 449 s each on 16 vCPUs (Intel Xeon 6975P-C)."]}